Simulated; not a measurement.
{"formula": "CaSn4Te5", "space_group": "Immm", "property": "electric field gradients and quadrupole couplings", "method": {"name": "r²SCAN+rVV10", "program": "dft", "known_error": "In our tests on 74 crystals, 83 quadrupole couplings of various elements lay typically 10% from the measured ones, and within 25% four times in five, though small ones can be far off."}, "notes": ["The gradients are for atoms at rest. Vzz is the tensor's principal value of largest size. A coupling is the size of eQVzz/h, for the isotope's tabulated quadrupole moment Q (Stone, IAEA, INDC(NDS)-0833, 2021). A site's number counts its element's sites in the structure's order.", "Spin–orbit coupling is left out, which can move the gradients at and beside Sn and Te. In our tests it moved some heavy elements' by next to nothing, and Bi's in Bi₂Se₃ by over half.", "The remaining notes are on the crystal's structure and ground state.", "The ground state's two gaps alone don't show whether spin–orbit coupling has inverted the bands.", "With spin–orbit coupling a gap in r²SCAN+rVV10 is usually too narrow, unless the bands are inverted, so it needn't be nearer the real one than the gap without."], "caution": "The crystal's structure or ground state is in some doubt; see the notes after the results.", "structure": {"cell": {"a": 4.485, "b": 6.333, "c": 22.481}, "sites": [["Ca", "2a", 0, 0, 0], ["Sn", "4i", 0, 0, 0.2009], ["Sn", "4i", 0, 0, 0.3999], ["Te", "2d", 0.5, 0, 0.5], ["Te", "4j", 0.5, 0, 0.1003], ["Te", "4j", 0.5, 0, 0.3005]], "relaxed_in": "r²SCAN+rVV10", "starting_structure": "a calculated one from the Alexandria database"}, "values": {"sites": {"Ca": {"Vzz_1e21_V_per_m2": -0.187, "asymmetry": 0.48, "Vzz_axis": "along b (towards a neighbouring Te)", "isotope": "43Ca", "quadrupole_coupling_size_MHz": 0.185, "highest_NQR_line_MHz": 0.039}, "Sn1": {"Vzz_1e21_V_per_m2": -2.87, "asymmetry": 0.31}, "Sn2": {"Vzz_1e21_V_per_m2": -0.26, "asymmetry": 0.49}, "Te1": {"Vzz_1e21_V_per_m2": -26.3, "asymmetry": 0.02}, "Te2": {"Vzz_1e21_V_per_m2": 13.4, "asymmetry": 0.17}, "Te3": {"Vzz_1e21_V_per_m2": 1.62, "asymmetry": 0.11}}}, "ground_state": {"method": "r²SCAN+rVV10", "program": "dft", "energy_above_hull_meV_per_atom": 19, "magnetic_order": "none"}, "notes_on_the_results": {"notes": ["The remaining notes are on the crystal's structure and ground state.", "In r²SCAN+rVV10, a gap as narrow as this crystal's is often half the real one, or less."]}, "run_times": {"this_property": ["r²SCAN+rVV10 single point with electric field gradients (10 atoms, 120 k-points): 25 s on 4 vCPUs (AMD EPYC)."]}}